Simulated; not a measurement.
{"formula": "Sr2CoGa6", "space_group": "C2/m", "property": "magnetic moments under pressure", "method": {"name": "r²SCAN, from cells of slightly less and more volume with the shape and atoms relaxed, at 0 K", "program": "dft", "known_error": "In our tests of r²SCAN on three strongly magnetic metals, the net moment's fall with pressure was within 12% of the measured one in two of them, but three times too small in YFe₂, and in 29 crystals whose d ln m/d ln V was 1 or more, another meta-GGA found no magnetic order in half, and typically differed by a factor of two in the rest."}, "notes": ["The remaining notes are on the crystal's structure and ground state.", "r²SCAN puts the magnetic metals Cr, Fe and Co too low in energy beside many of their compounds, so one that has been made can seem unstable, most of all where that element is among its competing phases."], "caution": "The crystal's structure or ground state is in some doubt; see the notes after the results.", "structure": {"cell": {"a": 11.988, "b": 5.96, "c": 5.358, "beta": 90.58}, "sites": [["Sr", "4i", 0.3074, 0, 0.21], ["Co", "2a", 0, 0, 0], ["Ga", "4i", 0.1222, 0, 0.6543], ["Ga", "8j", 0.0666, 0.2778, 0.2863]], "relaxed_in": "r²SCAN", "starting_structure": "a calculated one from the Alexandria database"}, "values": {"log_moment_slope_with_log_volume": 1.92, "hydrostatic_bulk_modulus_GPa": 41.9}, "ground_state": {"method": "r²SCAN", "program": "dft", "energy_above_hull_meV_per_atom": 147, "magnetic_order": "antiferromagnetic"}, "notes_on_the_results": {"notes": ["With 2% less and more volume (steps of 0.02 in ln V), and the shape and atoms relaxed, in the same magnetic order, the pressure changes by +0.86 and −0.81 GPa, which is a bulk modulus of 41.9 GPa. Each 1% of volume changes a by 0.67%, b by 0.22% and c by 0.11%, and the angles too.", "The integral of the spin density's size, which is 0.16 μB per atom, changes by −3.93% when squeezed and by +3.76% when stretched, so d ln m/d ln V is 1.92.", "The remaining notes are on the crystal's structure and ground state.", "The crystal's relaxation began in space group P-3m1 with 9 atoms in the primitive cell, and didn't keep that symmetry.", "Only some starts reach its moments, and DFT often gives such a metal moments that the real one lacks, so this one's may not be real."]}, "run_times": {"this_property": ["r²SCAN relaxation in a fixed cell, 9 runs (18 atoms, 240 k-points, spin-polarised): from 76 s (2 steps) to 4.3 min (3 steps) on 16 vCPUs (Intel Xeon), summing to 18 min."]}}